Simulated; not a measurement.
{"formula": "Zr3Pd3Zn2", "space_group": "P6_3/mcm", "property": "orbital make-up of the electronic states", "method": {"name": "r²SCAN, with Löwdin's projections of the states", "program": "our DFT code", "known_error": "In our tests on 61 crystals, our DFT code and VASP agreed within 0.05 eV on a centre and 1 point on a share nine times in ten, but another choice of orbitals often changes a share by 10 to 60% of itself, and typically moves a centre by 0.1 eV, or by 0.3 for an early metal's d and 0.7 for a metal's p."}, "notes": ["Our DFT code projects the states on free atoms' orbitals, made orthogonal by Löwdin's method, and our own script averages over energy, so counts and shares are approximate.", "A shell's centre is the mean energy of the middle 80% of its filled states, over all its element's atoms, and its marks are the means around their 10% and 90% points. Its count includes its share of the bonds, so a formally empty shell has one too.", "In our tests against measurement (in arXiv:1505.05245 and arXiv:2007.11150), r²SCAN put the d states of Zn and Cd 1.6 to 3.2 eV too high.", "Energies are from the Fermi level, and states are counted down to −12 eV, or −17 for Zr 4d and Zn 3d. A shell may have gaps between its marks, so its centre is a mean and needn't be a level. Weight in a distant band can pull a mark far out, and the centre too.", "Densities of states are of both spins, and are converged to about 5%, except beside narrow peaks and in dips. Those at the Fermi level are averaged over about 0.1 eV, so beside a steep edge they take in its tail.", "The rest of the states lies in shells that aren't named, such as most elements' outer s, or in no orbital, as between the atoms. Most metals' empty p shells aren't projected on, so their neighbours' counts and shares take in part of that weight."], "structure": {"cell": {"a": 7.898, "c": 5.239}, "sites": [["Zr", "6g", 0.2559, 0, 0.25], ["Pd", "6g", 0.6023, 0, 0.25], ["Zn", "4d", "1/3", "2/3", 0]], "relaxed_in": "r²SCAN", "starting_structure": "a calculated one from the Alexandria database"}, "values": {"filled_shells": {"Zr 4d": {"electrons_per_atom": 3.0, "centre_eV": -2.06, "lower_mark_eV": -4.8, "upper_mark_eV": -0.2}, "Pd 4d": {"electrons_per_atom": 9.2, "centre_eV": -3.82, "lower_mark_eV": -4.9, "upper_mark_eV": -2.6}, "Zn 3d": {"electrons_per_atom": 10.0, "centre_eV": -7.2, "lower_mark_eV": -7.5, "upper_mark_eV": -6.7}}, "states_at_the_fermi_level_per_eV_per_atom": 0.85, "mean_states_per_eV_per_atom_in_ranges_from_the_fermi_level": {"−1.5 to 0 eV": 0.66, "−0.3 to 0 eV": 0.82, "0 to 0.3 eV": 0.61, "0 to 1.5 eV": 0.71}, "shares_at_the_fermi_level_percent": {"Zr 4d": 65, "Pd 4d": 10, "the rest": 25}, "states_at_the_fermi_level_per_eV_per_atom_of_its_element": {"Zr 4d": 1.47, "Pd 4d": 0.24, "Zn 3d": 0.01}}, "ground_state": {"method": "r²SCAN", "program": "our DFT code", "energy_above_hull_meV_per_atom": 36, "magnetic_order": "none"}, "notes_on_the_results": {"notes": ["Within 1.5 eV of the Fermi level the density of states, per eV and atom and averaged over about 0.1 eV, is highest (1.24) at +0.90 eV. It stays above half of that from +0.68 to +1.38 eV. Within 1.5 eV of the Fermi level it is lowest (0.31) at +0.55 eV."]}, "run_times": {"this_property": ["Our DFT code, r²SCAN single point with density of states (16 atoms, 175 k-points, 1,300-point k-mesh for the density of states): 18 s on 16 vCPUs (AMD EPYC)."]}}